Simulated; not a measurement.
{"formula": "LaRh2Ge2", "space_group": "I4/mmm", "property": "dilute substitutional solute", "of": {"solute": "Mn"}, "method": {"name": "r²SCAN supercell, relaxed in a fixed cell and corrected for its strain", "program": "dft", "known_error": "In pure non-magnetic metals, plain r²SCAN missed 22 measured heats of solution by 0.13 eV on average and up to 0.5, 32 changes of volume by 0.6 Å³ and up to 3.8, with transition metals' the worst, and 18 bindings with a vacancy by 0.07 eV and up to 0.2, and all three heats at saturation were 0.3 to 0.7 eV too high; no compound was checked."}, "notes": ["One atom of Mn took the place of one of Rh or Ge or La in a supercell of 50 atoms that repeats every 9.4 Å, and the atoms were relaxed in the fixed cell. Each of three unlike sites was calculated."], "caution": "Some of these results are doubtful; see the notes after them.", "values": {"replaces": "Rh", "heat_of_solution_from_its_element_eV": -0.14, "chemical_potential_of_the_replaced_atom_for_that_heat_from_its_element_eV": -1.11, "heat_of_solution_at_saturation_eV": 0.19, "change_of_volume_Å3_per_solute_atom": 0.9, "solute_moment_μB": 3.5}, "structure": {"cell": {"a": 4.19, "c": 10.648}, "sites": [["La", "2a", 0, 0, 0], ["Rh", "4d", 0, 0.5, 0.25], ["Ge", "4e", 0, 0, 0.3714]], "relaxed_in": "r²SCAN", "starting_structure": "a calculated one from the Materials Project"}, "ground_state": {"method": "r²SCAN", "program": "dft", "energy_above_hull_meV_per_atom": 0, "magnetic_order": "none"}, "notes_on_the_results": {"notes": ["Its heat of solution on Rh is −0.14 eV, counted from antiferromagnetic δ-Mn (space group Im-3m, lower in r²SCAN than its usual form), so dissolving it gives off heat. That is for the growth of the host that favours the solute most, with a chemical potential, counted from the element at 0 K, of −1.11 eV for Rh, in equilibrium with solid LaRhGe₂ from the Materials Project. The heat would be 0.17 eV on Ge and 0.50 eV on La, in the growth that favours each. So those differences needn't be site preferences. The Mn prefers the site of Rh to that of Ge by 0.90 eV where the host is grown poorest in Rh, the site of Ge to that of Rh by 0.18 eV where it is poorest in Ge, and the site of Rh to that of La by 0.48 eV where it is poorest in La. At saturation the heat on Rh is 0.19 eV, with chemical potentials, counted from the elements at 0 K, of −0.14 eV for Mn and −0.92 eV for Rh, in equilibrium with solid LaMn₂Ge₂ from the Materials Project. The higher the heat at saturation, the less dissolves.", "With the Mn on Rh, relaxing moves the nearest atoms: 4 Ge by 0.04 Å outwards. The Mn stays on the site, and as nearest neighbours has 4 Ge at 2.51 Å and 4 Rh at 2.94 Å. By the cell's stress and the host's bulk modulus, each atom of Mn would swell the crystal by 0.9 Å³, or 5% of a mean atom's volume. The Mn has a moment of 3.46 μB. A real solute's may fluctuate or be screened, which this calculation can't show, and its size and heat depend on it. The cell has a net moment of 2.75 μB, along the solute's.", "On Ge the Mn would change the volume by +1.7 Å³, has a moment of 3.82 μB, and has 4 Rh at 2.54 Å and 1 Ge at 2.61 Å. On La it would change the volume by −6.6 Å³, ends 0.75 Å off the site, has a moment of 4.36 μB, and has 4 Rh at 2.80 Å and 5 Ge at 3.03 to 3.25 Å.", "No site between the atoms was calculated. Each cell was relaxed again after the Mn had been pushed 0.3 Å off its place, so that no symmetry could hold it. That lowered the cell's energy by 0.13 eV for the lone Mn on La, and the results above are for that form. A lower form may still have been missed. Zero-point motion and the entropy of vibrations are left out.", "The remaining notes are on the crystal's structure and ground state.", "Learned potentials relaxed some other structures of this formula and put them higher, and DFT didn't calculate them, so one may still be lower."]}, "run_times": {"this_property": ["Choice of a supercell: 3 s on 16 vCPUs (AMD EPYC).", "r²SCAN single point, 11 runs: from 23 s (5 atoms, 1,680 k-points) to 11 min (50 atoms, 168 k-points, spin-polarised) on 16 vCPUs (AMD EPYC), summing to 43 min.", "r²SCAN relaxation in a fixed cell, 13 runs (50 atoms, 18 k-points): from 30 s (4 steps) to 3.2 min (spin-polarised, 6 steps) on 16 vCPUs (AMD EPYC), summing to 20 min.", "Together these used 17 vCPU-hours.", "Its runs, timed or not, include those on the perfect crystal, but not any shared ones behind its elements' energies and its competing phases."]}}